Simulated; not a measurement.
{"formula": "SnSiF6", "space_group": "C2/c", "property": "electronic permittivity and Born charges", "method": {"name": "HSE06 perturbation theory, with the ions held, on the structure from r²SCAN", "program": "dft", "known_error": "In our tests of HSE06 on 19 crystals without moments, the electronic permittivity was typically 2% from the measured one, and at worst 35% too low."}, "notes": ["The indices and the reflectance, at normal incidence, hold well below the gap and above the vibrations, and the polarisability is by Clausius and Mossotti's relation. A single permittivity is a mean over directions, and the single index and the reflectance follow from the mean electronic permittivity. The principal indices are listed lowest first, and the birefringence is their spread.", "Tensors have x along a and y in the plane of a and b, and a Born tensor is that of the atom at its site's listed position, with a row for each direction of the field. An element's sites are numbered in the structure's order.", "The structure's stability wasn't tested in HSE06.", "The values leave out spin–orbit coupling.", "The remaining notes are on the crystal's structure and ground state.", "The gap of a halide in r²SCAN is typically 25 to 35% too narrow, by our tests."], "caution": "Some of these results are doubtful; see the notes after them.", "values": {"electronic_permittivity": 2.48, "refractive_index": 1.58, "principal_refractive_indices": [1.56, 1.579, 1.588], "birefringence": 0.029, "reflectance_below_the_gap": 0.05, "electronic_polarisability_Å3_per_formula_unit": 8.07, "electronic_permittivity_tensor": [[2.52, 0, -0.01], [0, 2.43, 0], [-0.01, 0, 2.5]], "born_charges_e": [{"site": "Sn", "mean": 3.22, "tensor": [[3.28, 0, 0], [0, 3.18, 0], [-0.16, 0, 3.2]]}, {"site": "Si", "mean": 3.89, "tensor": [[4.04, -0.19, -0.29], [-0.37, 3.6, -0.39], [0.47, 0.24, 4.04]]}, {"site": "F1", "mean": -1.23, "tensor": [[-1.02, 0.46, -0.43], [0.49, -1.46, 0.64], [-0.53, 0.63, -1.22]]}, {"site": "F2", "mean": -1.12, "tensor": [[-1.03, 0.28, -0.02], [0.23, -1.14, 0.15], [-0.12, 0.23, -1.2]]}, {"site": "F3", "mean": -1.2, "tensor": [[-1.61, -0.18, 0.59], [-0.16, -0.79, -0.06], [0.51, -0.14, -1.2]]}]}, "structure": {"cell": {"a": 9.285, "b": 4.861, "c": 9.304, "beta": 103.39}, "sites": [["Sn", "4e", 0, 0.2367, 0.25], ["Si", "4c", 0.25, 0.25, 0], ["F", "8f", 0.0942, 0.3955, 0.8871], ["F", "8f", 0.1519, 0.0294, 0.5157], ["F", "8f", 0.2027, 0.3888, 0.1506]], "relaxed_in": "r²SCAN", "starting_structure": "a guess, made by putting other elements into another crystal's structure, and relaxing or resizing it with learned potentials"}, "ground_state": {"method": "r²SCAN", "program": "dft", "energy_above_hull_meV_per_atom": 0, "magnetic_order": "none"}, "notes_on_the_results": {"notes": ["Those differ slightly, which adds to the error of any difference between the runs, and can by itself fail a check.", "The field's k-mesh was a little too coarse. So HSE06's response is corrected by two thirds of the change that r²SCAN shows from that mesh to a converged one, since HSE06's electronic permittivity changed by about that share in our tests. Uncorrected, the mean electronic permittivity is 2.48."]}, "run_times": {"this_property": ["HSE06 single point (16 atoms, 15 k-points): 14 s on 16 vCPUs (Intel Xeon).", "HSE06 DFPT permittivity and Born charges with their ground state (16 atoms, 15 k-points): 13 min on 16 vCPUs (Intel Xeon).", "r²SCAN DFPT permittivity and Born charges with their ground state (16 atoms, 15 k-points): 32 s on 16 vCPUs (Intel Xeon).", "r²SCAN DFPT permittivity and Born charges with their ground state (16 atoms, 50 k-points, further k-points of its own for the field's response): 11 s on 16 vCPUs (AMD EPYC).", "Together these used 3.6 vCPU-hours."]}}